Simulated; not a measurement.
{"formula": "Rb4SnSiSe6", "space_group": "P1", "property": "spin–orbit splittings at the band edges", "method": {"name": "r²SCAN with spin–orbit coupling", "program": "dft", "known_error": "In our tests on 11 semiconductors with no atom heavier than tellurium, r²SCAN's split-off energies were typically 5% under the measured ones (in Carrier and Wei, arXiv:cond-mat/0403409), while its gaps are usually too narrow, and its spin splittings have had only one test against measurement (Sakano et al., arXiv:1205.3005)."}, "notes": ["The bands, and so the gap, were made self-consistent with spin–orbit coupling, with no atom moved.", "Coordinates of k are in the reciprocal axes of the conventional cell.", "The remaining notes are on the crystal's structure and ground state.", "The gap in r²SCAN+rVV10 is typically 20 to 30% too narrow, by our tests."], "values": {"r²SCAN_gap_without_the_coupling_eV": 2.22, "r²SCAN_gap_with_the_coupling_eV": 2.2, "valence_top_at": "near k = (0, 0.37, 0.25)", "conduction_bottom_at": "Γ", "valence_spin_splitting_meV": 51, "conduction_spin_splitting_meV": 0, "conduction_spin_splitting_coefficient_α_eV_Å": "under 0.05"}, "structure": {"cell": {"a": 7.11, "b": 7.703, "c": 8.907, "alpha": 73.39, "beta": 70.14, "gamma": 65.38}, "sites": [["Rb", "1a", 0, 0, 0], ["Rb", "1a", 0.1776, 0.3966, 0.2581], ["Rb", "1a", 0.4266, 0.7525, 0.4467], ["Rb", "1a", 0.7414, 0.6563, 0.8164], ["Sn", "1a", 0.7145, 0.1483, 0.4442], ["Si", "1a", 0.4498, 0.2631, 0.8177], ["Se", "1a", 0.257, 0.5683, 0.8531], ["Se", "1a", 0.3382, 0.1781, 0.6342], ["Se", "1a", 0.4657, 0.0328, 0.0365], ["Se", "1a", 0.701, 0.4028, 0.2023], ["Se", "1a", 0.796, 0.2497, 0.6629], ["Se", "1a", 0.9242, 0.8082, 0.4091]], "relaxed_in": "r²SCAN+rVV10", "starting_structure": "a calculated one from the Open Quantum Materials Database"}, "ground_state": {"method": "r²SCAN+rVV10", "program": "dft", "energy_above_hull_meV_per_atom": 5, "magnetic_order": "none"}, "notes_on_the_results": {"notes": ["Without the coupling, neither edge is a threefold level that lies clear of the other bands, so no split-off energy is given.", "Spins at the valence edge: the band's two branches lie 51 meV apart, with their spins roughly along [1 −3 1]. The edge is a valley away from the k-points at which time reversal makes them meet, so it has no linear coefficient. Of such points the band comes nearest to the edge at Γ, 15 meV lower, near which its branches part by 2αk, with α of 0.08 eV Å roughly along [0 3 1] and next to nothing across it.", "Spins at the conduction edge: the band's two branches lie within 1 meV of each other. Near Γ they have no splitting that is linear in k, or one with a coefficient under 0.05 eV Å. The fit gives about 0.040, which is too small to be resolved here."]}, "run_times": {"this_property": ["r²SCAN single point (12 atoms, 36 k-points): 27 s on 4 vCPUs (Intel Xeon).", "r²SCAN single point (12 atoms, 120 k-points): 20 s on 16 vCPUs (Intel Xeon).", "r²SCAN single point with band energies, 2 runs (12 atoms, 36 k-points): 11 s (bands at 22 k-points) and 26 s (bands at 104 k-points) on 16 vCPUs (Intel Xeon).", "r²SCAN+SOC single point with band energies (12 atoms, 36 k-points, with a search for the band edges over many further k-points): 53 s on 16 vCPUs (AMD EPYC).", "Together these used 31 vCPU-minutes."]}}